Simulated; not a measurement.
{"material": "amorphous BaO on InGaAs₂", "family": "amorphous insulators on silicon, germanium and other cubic channels", "design": {"channel": "InGaAs2", "host": "Ba", "guest": null, "share": 0.3, "nitrogen": 0}, "what": "one periodic stack of amorphous BaO and InGaAs₂(001), with two interfaces", "formula": "Ba61Ga24In24As40O73", "method": "A stack is periodic, with two abrupt interfaces on InGaAs₂(001), and has no native oxide, interlayer, hydrogen or fixed charge. Both of the channel's faces end in Ga and In. The insulator has just enough extra anions to take the electrons of the faces' cut bonds. The channel is an unstrained, ordered cell of eight atoms, and not a random alloy. The insulator was melted and quenched between the faces by the learned potential PET-MAD, with every mass set to 25 u, under restraints that keep the channel whole, its back bonds free of anions, the anions apart and the film unpolarised. Then r²SCAN relaxed it for up to about eight steps at one k-point, with the channel's inner planes held, and lined up the two sides by the potentials at their atoms. The insulator's edges are medians over 6 cells of the glass alone, which PET-MAD quenched and r²SCAN relaxed. They are from PBE0 with 1/ε∞ of exact exchange, in one snapshot of PET-MAD's zero-point and 300 K vibrations. The channel's edges are HSE06's at r²SCAN's lattice, with the valence edge raised as spin–orbit coupling raises r²SCAN's. The code is our DFT code, but for the channel's lattice and spin–orbit shift and the glass's ε∞, which are VASP's.", "check_against_measurements": {"summary": "This method failed its check, against internal photoemission from one group on 12 channels and photoemission from seven groups on silicon. Between channels, a change in the insulator's conduction edge over the channel's valence edge was 0.68 eV off (root mean square), where 0.5 was allowed and predicting no change gives 0.70. A change of insulator was 0.69 eV off for electrons, against 0.64, and 0.87 for holes, against 0.92. Without silica, both were about twice as far off as predicting no change. Against internal photoemission, the conduction edges of insulators other than silica lay 0.5 eV too low on silicon, on average, and 0.5 eV too high on germanium. Barriers for holes were 0.7 eV too high on average, and Al₂O₃'s and HfO₂'s on silicon 0.9 to 2.3 eV too high. Nine of the alloy channels weren't compared, SiGe among them. The channel's gap, which the barrier for electrons subtracts, is unchecked, as are the density, the permittivity and the bonds.", "properties": {}}, "caveats": ["The potential feels no long-range field, and it sets where the ions near the interface end up, and so the interface's dipole. Melting eight pairs again in r²SCAN moved their mean barriers by up to 0.7 eV, and the standard errors leave that out.", "A stack has a gap if r²SCAN gives it over 0.3 eV at its one k-point. The others are averaged in, and the mean is unsound if they are the majority.", "By our own rule, a cell is partly crystallised if its cations' strongest Bragg peak is over half a perfect crystal's. Glassy ones have 0.15 to 0.4 of it, and some lie between.", "The hybrid's gaps of these glasses can miss those of real films by about 2 eV either way. Silica's is 9.9 eV against a measured 8.9 (Afanas'ev and Stesmans, 2000)."], "this_stack": {"electron_barrier_ev": 1.859, "hole_barrier_ev": 1.317, "r2scan_gap_at_one_k_point_ev": 1.453}, "mean_of_all_stacks": {"electron_barrier_ev": 1.873, "hole_barrier_ev": 1.303, "percent_with_a_gap": 100.0}, "partly_crystallised": false, "strongest_bragg_peak_of_the_cations": 0.204, "mean_atom_of_the_channel_faces": {"bonds_to_insulator_anions": 1.875, "bonds_to_insulator_cations": 0.0, "bonds_along_the_face": 0.0, "share_with_under_four_bonds": 0.125}, "largest_force_left_ev_angstrom": 0.05, "quench_ps": 13.8, "structure_from_learned_potential": {"lattice_angstrom": [[11.782, 0.0, 0.0], [0.0, 11.782, 0.0], [0.0, 0.0, 40.771]], "sites_fractional": [["Ga", 0.9856, 0.9902, 0.3589], ["In", 0.2754, 0.2762, 0.3624], ["Ga", 0.9955, 0.5, 0.3544], ["In", 0.2765, 0.7796, 0.3649], ["Ga", 0.4938, 0.0032, 0.3588], ["In", 0.7067, 0.2246, 0.3626], ["Ga", 0.4903, 0.4919, 0.3613], ["In", 0.7601, 0.7727, 0.3636], ["As", 0.1176, 0.3714, 0.3248], ["As", 0.3807, 0.1323, 0.3244], ["As", 0.1214, 0.8754, 0.3268], ["As", 0.3875, 0.634, 0.3273], ["As", 0.6086, 0.3721, 0.3249], ["As", 0.8763, 0.1309, 0.3266], ["As", 0.6132, 0.8731, 0.3251], ["As", 0.8768, 0.6319, 0.3255], ["Ga", 0.9962, 0.2476, 0.2888], ["In", 0.2494, 0.0014, 0.2888], ["Ga", 0.0029, 0.7518, 0.2891], ["In", 0.2531, 0.5056, 0.2896], ["Ga", 0.4988, 0.2498, 0.2877], ["In", 0.7501, 0.0005, 0.2892], ["Ga", 0.5011, 0.7495, 0.2887], ["In", 0.7477, 0.4972, 0.2891], ["As", 0.1151, 0.125, 0.2528], ["As", 0.385, 0.375, 0.2528], ["As", 0.1151, 0.625, 0.2528], ["As", 0.385, 0.875, 0.2528], ["As", 0.6151, 0.125, 0.2528], ["As", 0.885, 0.375, 0.2528], ["As", 0.6151, 0.625, 0.2528], ["As", 0.885, 0.875, 0.2528], ["Ga", 0.0, 0.0, 0.2167], ["In", 0.25, 0.25, 0.2167], ["Ga", 0.0, 0.5, 0.2167], ["In", 0.25, 0.75, 0.2167], ["Ga", 0.5, 0.0, 0.2167], ["In", 0.75, 0.25, 0.2167], ["Ga", 0.5, 0.5, 0.2167], ["In", 0.75, 0.75, 0.2167], ["As", 0.1151, 0.375, 0.1806], ["As", 0.385, 0.125, 0.1806], ["As", 0.1151, 0.875, 0.1806], ["As", 0.385, 0.625, 0.1806], ["As", 0.6151, 0.375, 0.1806], ["As", 0.885, 0.125, 0.1806], ["As", 0.6151, 0.875, 0.1806], ["As", 0.885, 0.625, 0.1806], ["Ga", 0.0, 0.25, 0.1445], ["In", 0.25, 0.0, 0.1445], ["Ga", 0.0, 0.75, 0.1445], ["In", 0.25, 0.5, 0.1445], ["Ga", 0.5, 0.25, 0.1445], ["In", 0.75, 0.0, 0.1445], ["Ga", 0.5, 0.75, 0.1445], ["In", 0.75, 0.5, 0.1445], ["As", 0.1151, 0.125, 0.1084], ["As", 0.385, 0.375, 0.1084], ["As", 0.1151, 0.625, 0.1084], ["As", 0.385, 0.875, 0.1084], ["As", 0.6151, 0.125, 0.1084], ["As", 0.885, 0.375, 0.1084], ["As", 0.6151, 0.625, 0.1084], ["As", 0.885, 0.875, 0.1084], ["Ga", 0.0003, 0.9985, 0.0726], ["In", 0.2461, 0.2542, 0.0723], ["Ga", 0.0013, 0.5009, 0.0709], ["In", 0.2537, 0.7432, 0.0716], ["Ga", 0.505, 0.9984, 0.073], ["In", 0.7527, 0.2492, 0.0712], ["Ga", 0.5018, 0.5022, 0.071], ["In", 0.7497, 0.7484, 0.0702], ["As", 0.1097, 0.3684, 0.0342], ["As", 0.3977, 0.1381, 0.0379], ["As", 0.1096, 0.8683, 0.035], ["As", 0.3879, 0.6245, 0.0322], ["As", 0.6237, 0.3825, 0.034], ["As", 0.8931, 0.1218, 0.0352], ["As", 0.6114, 0.8767, 0.0339], ["As", 0.895, 0.6327, 0.0317], ["Ga", 0.9926, 0.2455, 0.995], ["In", 0.2866, 0.9718, 0.0157], ["Ga", 0.0335, 0.7332, 0.9908], ["In", 0.2398, 0.4972, 0.9995], ["Ga", 0.5295, 0.2382, 0.9986], ["In", 0.7427, 0.018, 0.0007], ["Ga", 0.4757, 0.7805, 0.9947], ["In", 0.7915, 0.4756, 0.9978], ["O", 0.584, 0.5002, 0.6976], ["Ba", 0.502, 0.8311, 0.5751], ["Ba", 0.3388, 0.2639, 0.5996], ["Ba", 0.8034, 0.4618, 0.6826], ["O", 0.7444, 0.5249, 0.9508], ["O", 0.4613, 0.9943, 0.8257], ["O", 0.0664, 0.3622, 0.4738], ["O", 0.4876, 0.2863, 0.9585], ["O", 0.2342, 0.7173, 0.4103], ["O", 0.7911, 0.6237, 0.6347], ["O", 0.4178, 0.7736, 0.7103], ["O", 0.0806, 0.3083, 0.7983], ["O", 0.8022, 0.1629, 0.7834], ["Ba", 0.8306, 0.8306, 0.6496], ["Ba", 0.7665, 0.7526, 0.9529], ["O", 0.3146, 0.8958, 0.5497], ["Ba", 0.7144, 0.2837, 0.9301], ["O", 0.7174, 0.7657, 0.4124], ["O", 0.2334, 0.0658, 0.768], ["Ba", 0.782, 0.5503, 0.4293], ["Ba", 0.2514, 0.6766, 0.9331], ["O", 0.9633, 0.3534, 0.6431], ["Ba", 0.2185, 0.0268, 0.4191], ["Ba", 0.6304, 0.8551, 0.8359], ["O", 0.4674, 0.2804, 0.5456], ["Ba", 0.7879, 0.0178, 0.5733], ["Ba", 0.7655, 0.6838, 0.574], ["O", 0.64, 0.8526, 0.7737], ["Ba", 0.0228, 0.4218, 0.9313], ["O", 0.3053, 0.0758, 0.6409], ["Ba", 0.7352, 0.5518, 0.883], ["Ba", 0.2223, 0.4789, 0.4279], ["Ba", 0.6793, 0.1811, 0.5023], ["Ba", 0.0197, 0.6992, 0.5207], ["Ba", 0.146, 0.4954, 0.8344], ["O", 0.8073, 0.0336, 0.4741], ["Ba", 0.5316, 0.3458, 0.4308], ["Ba", 0.5095, 0.5423, 0.5032], ["O", 0.2386, 0.6091, 0.5212], ["O", 0.5508, 0.4362, 0.8964], ["Ba", 0.2377, 0.7427, 0.6695], ["O", 0.8506, 0.4832, 0.7438], ["O", 0.123, 0.6129, 0.9799], ["O", 0.0216, 0.0518, 0.3989], ["Ba", 0.5313, 0.2889, 0.6806], ["O", 0.6763, 0.4307, 0.4753], ["Ba", 0.3659, 0.5351, 0.7298], ["O", 0.7695, 0.256, 0.4082], ["Ba", 0.1764, 0.3767, 0.6668], ["O", 0.5963, 0.9991, 0.5291], ["Ba", 0.3808, 0.0877, 0.5278], ["O", 0.6819, 0.4093, 0.8136], ["Ba", 0.2987, 0.2751, 0.7853], ["O", 0.3022, 0.4972, 0.7875], ["O", 0.5967, 0.0921, 0.3814], ["Ba", 0.0179, 0.7769, 0.4272], ["O", 0.9903, 0.4917, 0.3976], ["Ba", 0.7833, 0.0218, 0.4148], ["O", 0.5149, 0.3815, 0.6234], ["Ba", 0.5214, 0.509, 0.9563], ["O", 0.6587, 0.1076, 0.8912], ["O", 0.1972, 0.4289, 0.6009], ["Ba", 0.5756, 0.1756, 0.8398], ["O", 0.5732, 0.5334, 0.3972], ["Ba", 0.491, 0.4874, 0.8347], ["Ba", 0.01, 0.2548, 0.5833], ["Ba", 0.5199, 0.0203, 0.9361], ["O", 0.2982, 0.4784, 0.9521], ["O", 0.062, 0.2396, 0.7156], ["Ba", 0.7074, 0.3262, 0.7558], ["Ba", 0.2813, 0.6242, 0.5841], ["O", 0.9135, 0.6591, 0.4692], ["Ba", 0.0028, 0.5489, 0.6128], ["O", 0.7396, 0.249, 0.6946], ["O", 0.0087, 0.7954, 0.9507], ["O", 0.1797, 0.5567, 0.6946], ["O", 0.3747, 0.2653, 0.8434], ["Ba", 0.0213, 0.1297, 0.7694], ["O", 0.9225, 0.5452, 0.5539], ["Ba", 0.1483, 0.0132, 0.9383], ["Ba", 0.2749, 0.0542, 0.852], ["Ba", 0.0567, 0.4392, 0.7467], ["O", 0.0822, 0.9544, 0.8838], ["O", 0.9449, 0.5556, 0.8274], ["O", 0.3608, 0.8782, 0.979], ["Ba", 0.8793, 0.3278, 0.8318], ["O", 0.2105, 0.2397, 0.4073], ["Ba", 0.5549, 0.592, 0.6404], ["Ba", 0.7063, 0.8517, 0.4931], ["O", 0.8942, 0.8773, 0.3758], ["Ba", 0.9939, 0.2735, 0.4197], ["O", 0.0676, 0.2045, 0.9583], ["O", 0.538, 0.7325, 0.9569], ["Ba", 0.231, 0.3864, 0.5143], ["O", 0.8717, 0.3638, 0.8919], ["O", 0.3304, 0.0842, 0.9106], ["O", 0.193, 0.1651, 0.5552], ["Ba", 0.4022, 0.9278, 0.7673], ["O", 0.9624, 0.0681, 0.6103], ["O", 0.124, 0.9134, 0.4682], ["Ba", 0.0054, 0.753, 0.8815], ["O", 0.3402, 0.329, 0.7112], ["O", 0.6315, 0.1363, 0.9826], ["O", 0.5073, 0.7389, 0.4769], ["Ba", 0.6148, 0.7168, 0.7273], ["Ba", 0.9951, 0.0253, 0.5055], ["O", 0.7649, 0.9639, 0.954], ["O", 0.6198, 0.6516, 0.8358], ["Ba", 0.8463, 0.0029, 0.9008], ["Ba", 0.4945, 0.9254, 0.6678], ["O", 0.3898, 0.9148, 0.3827], ["Ba", 0.8845, 0.42, 0.5051], ["O", 0.1386, 0.5808, 0.892], ["O", 0.1225, 0.7344, 0.6146], ["O", 0.695, 0.8697, 0.6925], ["Ba", 0.1741, 0.9675, 0.5992], ["O", 0.8814, 0.3406, 0.9782], ["Ba", 0.3006, 0.7902, 0.4951], ["O", 0.8783, 0.8659, 0.5353], ["O", 0.8265, 0.2339, 0.5414], ["O", 0.7969, 0.7921, 0.8908], ["Ba", 0.5019, 0.7332, 0.4171], ["Ba", 0.6902, 0.0238, 0.7399], ["Ba", 0.7854, 0.6062, 0.795], ["Ba", 0.6225, 0.3809, 0.5732], ["O", 0.6881, 0.8699, 0.6075], ["O", 0.3771, 0.406, 0.3809], ["O", 0.3748, 0.4229, 0.4663], ["O", 0.5715, 0.6055, 0.5644], ["Ba", 0.274, 0.1262, 0.7065], ["Ba", 0.9202, 0.1734, 0.6711], ["O", 0.4047, 0.7447, 0.6278], ["Ba", 0.3599, 0.306, 0.9103], ["O", 0.4853, 0.0578, 0.7197]]}, "structure_after_r2scan": {"lattice_angstrom": [[11.782, 0.0, 0.0], [0.0, 11.782, 0.0], [0.0, 0.0, 40.771]], "sites_fractional": [["Ga", 0.9854, 0.9908, 0.3604], ["In", 0.2748, 0.28, 0.3628], ["Ga", 0.9962, 0.5006, 0.3551], ["In", 0.2767, 0.7805, 0.3656], ["Ga", 0.4936, 0.0023, 0.3588], ["In", 0.7047, 0.2227, 0.3635], ["Ga", 0.4913, 0.4937, 0.3618], ["In", 0.759, 0.7745, 0.3646], ["As", 0.1166, 0.3719, 0.3245], ["As", 0.3798, 0.1333, 0.3249], ["As", 0.1194, 0.8747, 0.3274], ["As", 0.388, 0.6355, 0.3273], ["As", 0.6079, 0.371, 0.3253], ["As", 0.8773, 0.1321, 0.3274], ["As", 0.6133, 0.8731, 0.325], ["As", 0.8766, 0.633, 0.3262], ["Ga", 0.9958, 0.2473, 0.2889], ["In", 0.2488, 0.0007, 0.2895], ["Ga", 0.0025, 0.7517, 0.2895], ["In", 0.2535, 0.5061, 0.29], ["Ga", 0.4983, 0.2493, 0.288], ["In", 0.7511, 0.0012, 0.2897], ["Ga", 0.5012, 0.7499, 0.2887], ["In", 0.7477, 0.4968, 0.2898], ["As", 0.1151, 0.125, 0.2528], ["As", 0.385, 0.375, 0.2528], ["As", 0.1151, 0.625, 0.2528], ["As", 0.385, 0.875, 0.2528], ["As", 0.6151, 0.125, 0.2528], ["As", 0.885, 0.375, 0.2528], ["As", 0.6151, 0.625, 0.2528], ["As", 0.885, 0.875, 0.2528], ["Ga", 0.0, 0.0, 0.2167], ["In", 0.25, 0.25, 0.2167], ["Ga", 0.0, 0.5, 0.2167], ["In", 0.25, 0.75, 0.2167], ["Ga", 0.5, 0.0, 0.2167], ["In", 0.75, 0.25, 0.2167], ["Ga", 0.5, 0.5, 0.2167], ["In", 0.75, 0.75, 0.2167], ["As", 0.1151, 0.375, 0.1806], ["As", 0.385, 0.125, 0.1806], ["As", 0.1151, 0.875, 0.1806], ["As", 0.385, 0.625, 0.1806], ["As", 0.6151, 0.375, 0.1806], ["As", 0.885, 0.125, 0.1806], ["As", 0.6151, 0.875, 0.1806], ["As", 0.885, 0.625, 0.1806], ["Ga", 0.0, 0.25, 0.1445], ["In", 0.25, 0.0, 0.1445], ["Ga", 0.0, 0.75, 0.1445], ["In", 0.25, 0.5, 0.1445], ["Ga", 0.5, 0.25, 0.1445], ["In", 0.75, 0.0, 0.1445], ["Ga", 0.5, 0.75, 0.1445], ["In", 0.75, 0.5, 0.1445], ["As", 0.1151, 0.125, 0.1084], ["As", 0.385, 0.375, 0.1084], ["As", 0.1151, 0.625, 0.1084], ["As", 0.385, 0.875, 0.1084], ["As", 0.6151, 0.125, 0.1084], ["As", 0.885, 0.375, 0.1084], ["As", 0.6151, 0.625, 0.1084], ["As", 0.885, 0.875, 0.1084], ["Ga", 0.0001, 0.9986, 0.0728], ["In", 0.2465, 0.2532, 0.0722], ["Ga", 0.0021, 0.4994, 0.0705], ["In", 0.2572, 0.7399, 0.0716], ["Ga", 0.505, 0.9988, 0.073], ["In", 0.7543, 0.248, 0.0711], ["Ga", 0.503, 0.5002, 0.0708], ["In", 0.7491, 0.7489, 0.0705], ["As", 0.1117, 0.3683, 0.0342], ["As", 0.3961, 0.1357, 0.0383], ["As", 0.1124, 0.8689, 0.0376], ["As", 0.3902, 0.6198, 0.032], ["As", 0.6239, 0.3794, 0.035], ["As", 0.8915, 0.1194, 0.0352], ["As", 0.6143, 0.8796, 0.0349], ["As", 0.8884, 0.6268, 0.0333], ["Ga", 0.9913, 0.2471, 0.9959], ["In", 0.2866, 0.9696, 0.0149], ["Ga", 0.0306, 0.7299, 0.9973], ["In", 0.2407, 0.4947, 0.9971], ["Ga", 0.5252, 0.2382, 0.9996], ["In", 0.7389, 0.0218, 0.9988], ["Ga", 0.4824, 0.7766, 0.9968], ["In", 0.7834, 0.4734, 0.9966], ["O", 0.5543, 0.4797, 0.6993], ["Ba", 0.4887, 0.8277, 0.5742], ["Ba", 0.3197, 0.2332, 0.5996], ["Ba", 0.7753, 0.441, 0.6826], ["O", 0.7455, 0.5232, 0.9495], ["O", 0.4474, 0.9729, 0.8256], ["O", 0.0426, 0.3531, 0.4759], ["O", 0.4778, 0.3077, 0.9633], ["O", 0.2377, 0.7186, 0.4113], ["O", 0.7679, 0.602, 0.6347], ["O", 0.3856, 0.7642, 0.7136], ["O", 0.0515, 0.2897, 0.7992], ["O", 0.7723, 0.1411, 0.787], ["Ba", 0.8059, 0.8059, 0.6523], ["Ba", 0.7833, 0.7535, 0.9501], ["O", 0.2947, 0.8909, 0.5508], ["Ba", 0.6897, 0.2736, 0.928], ["O", 0.7126, 0.7712, 0.4132], ["O", 0.2066, 0.0457, 0.7712], ["Ba", 0.7901, 0.5607, 0.4306], ["Ba", 0.2013, 0.6825, 0.932], ["O", 0.9454, 0.3405, 0.6466], ["Ba", 0.229, 0.0369, 0.4187], ["Ba", 0.6182, 0.8356, 0.8368], ["O", 0.449, 0.232, 0.5467], ["Ba", 0.7881, 0.9896, 0.5762], ["Ba", 0.7403, 0.6622, 0.575], ["O", 0.6466, 0.806, 0.7754], ["Ba", 0.9986, 0.4115, 0.9293], ["O", 0.2953, 0.0576, 0.6435], ["Ba", 0.7375, 0.541, 0.8812], ["Ba", 0.2255, 0.4782, 0.4269], ["Ba", 0.6442, 0.1332, 0.5096], ["Ba", 0.0078, 0.6742, 0.5226], ["Ba", 0.1091, 0.474, 0.8346], ["O", 0.7986, 0.0197, 0.4758], ["Ba", 0.5436, 0.351, 0.4321], ["Ba", 0.4994, 0.5382, 0.5044], ["O", 0.2255, 0.5975, 0.5222], ["O", 0.5469, 0.4169, 0.8968], ["Ba", 0.2186, 0.7194, 0.6719], ["O", 0.8268, 0.4533, 0.7445], ["O", 0.1135, 0.608, 0.9843], ["O", 0.0264, 0.0464, 0.4006], ["Ba", 0.5024, 0.2655, 0.6825], ["O", 0.6745, 0.4462, 0.475], ["Ba", 0.3399, 0.5102, 0.7327], ["O", 0.7639, 0.254, 0.4094], ["Ba", 0.1575, 0.3556, 0.6663], ["O", 0.6139, 0.9508, 0.5348], ["Ba", 0.3172, 0.0748, 0.5227], ["O", 0.649, 0.3882, 0.8119], ["Ba", 0.2739, 0.2549, 0.7888], ["O", 0.2718, 0.4734, 0.7915], ["O", 0.5934, 0.0919, 0.3821], ["Ba", 0.0287, 0.7977, 0.4279], ["O", 0.992, 0.49, 0.3981], ["Ba", 0.7755, 0.0191, 0.4165], ["O", 0.4873, 0.3508, 0.6243], ["Ba", 0.5125, 0.5216, 0.9504], ["O", 0.6393, 0.094, 0.8909], ["O", 0.1764, 0.4075, 0.6028], ["Ba", 0.5567, 0.1571, 0.8388], ["O", 0.5742, 0.5368, 0.3973], ["Ba", 0.4707, 0.4667, 0.8383], ["Ba", 0.99, 0.2409, 0.5855], ["Ba", 0.5159, 0.9881, 0.9359], ["O", 0.2867, 0.4875, 0.9486], ["O", 0.0388, 0.2026, 0.7174], ["Ba", 0.6786, 0.3009, 0.7548], ["Ba", 0.2675, 0.604, 0.5858], ["O", 0.9116, 0.6886, 0.4675], ["Ba", 0.9821, 0.5329, 0.6138], ["O", 0.7132, 0.2314, 0.6941], ["O", 0.0106, 0.8009, 0.9585], ["O", 0.1597, 0.5336, 0.6965], ["O", 0.3533, 0.244, 0.8482], ["Ba", 0.9965, 0.1039, 0.7718], ["O", 0.8978, 0.5238, 0.5545], ["Ba", 0.1249, 0.0043, 0.9401], ["Ba", 0.2643, 0.0357, 0.856], ["Ba", 0.0329, 0.4073, 0.7445], ["O", 0.0669, 0.9463, 0.8839], ["O", 0.9108, 0.5598, 0.8289], ["O", 0.3635, 0.8682, 0.9815], ["Ba", 0.8464, 0.3076, 0.8288], ["O", 0.2084, 0.2482, 0.4078], ["Ba", 0.5307, 0.5671, 0.6388], ["Ba", 0.725, 0.8243, 0.4918], ["O", 0.892, 0.8794, 0.377], ["Ba", 0.9889, 0.2711, 0.4202], ["O", 0.0675, 0.2062, 0.9594], ["O", 0.5555, 0.7434, 0.9593], ["Ba", 0.2121, 0.378, 0.513], ["O", 0.8574, 0.337, 0.8899], ["O", 0.3206, 0.0629, 0.9155], ["O", 0.1556, 0.1546, 0.5502], ["Ba", 0.3726, 0.9104, 0.7682], ["O", 0.9603, 0.0542, 0.6143], ["O", 0.1497, 0.9373, 0.4702], ["Ba", 0.9846, 0.747, 0.8646], ["O", 0.3099, 0.3056, 0.7161], ["O", 0.6156, 0.1301, 0.9812], ["O", 0.4992, 0.7329, 0.4786], ["Ba", 0.5814, 0.6942, 0.7258], ["Ba", 0.9918, 0.0197, 0.5072], ["O", 0.7695, 0.9679, 0.9526], ["O", 0.6025, 0.6323, 0.8411], ["Ba", 0.8387, 0.0072, 0.897], ["Ba", 0.4681, 0.9104, 0.6685], ["O", 0.3907, 0.9139, 0.3828], ["Ba", 0.8552, 0.3839, 0.5084], ["O", 0.0906, 0.5815, 0.8912], ["O", 0.1056, 0.7158, 0.616], ["O", 0.6687, 0.8506, 0.6939], ["Ba", 0.154, 0.938, 0.6023], ["O", 0.875, 0.3363, 0.9799], ["Ba", 0.2913, 0.7792, 0.4954], ["O", 0.8896, 0.8522, 0.537], ["O", 0.7925, 0.2121, 0.5471], ["O", 0.7962, 0.7929, 0.8877], ["Ba", 0.4991, 0.7329, 0.4183], ["Ba", 0.6673, 0.9924, 0.7433], ["Ba", 0.7492, 0.5887, 0.7921], ["Ba", 0.5992, 0.3499, 0.5743], ["O", 0.6717, 0.848, 0.6095], ["O", 0.378, 0.4083, 0.3811], ["O", 0.3698, 0.4153, 0.4675], ["O", 0.5483, 0.5755, 0.5681], ["Ba", 0.2469, 0.1042, 0.7086], ["Ba", 0.8968, 0.1534, 0.6717], ["O", 0.3846, 0.7246, 0.6302], ["Ba", 0.347, 0.2858, 0.9146], ["O", 0.4648, 0.0392, 0.7242]]}, "definitions": "The barrier for holes is the channel's valence edge less the insulator's, and that for electrons is the insulator's conduction edge less the channel's. By our own rule, the glass's valence edge passes over one filled level for every 20 anions, which in oxides usually puts it 0.2 to 0.7 eV under the highest, and with nitrogen can put it further. Its conduction edge passes over up to as many empty levels that are spread over fewer than ten atoms.", "run_times": ["r²SCAN and HSE06 on the channel's crystal in our DFT code (8 atoms): 279 s on 16 vCPUs (AMD EPYC).", "melt, quench and vibrations of the glass with PET-MAD, 6 runs (88 atoms): 935 to 1,506 s each on 4 vCPUs (AMD EPYC).", "r²SCAN relaxation of the glass in our DFT code, 6 runs (88 atoms): 201 to 2,735 s each on 16 vCPUs (AMD EPYC, Intel Xeon).", "levels of the glass in our DFT code, once with HSE06 and twice with dielectric-dependent PBE0, 6 runs (88 atoms): 299 to 526 s each on 16 vCPUs (AMD EPYC, Intel Xeon).", "melt and quench of the insulator on the channel with PET-MAD, 10 runs (222 atoms): 567 to 1,236 s each on 16 vCPUs (AMD EPYC, Intel Xeon).", "r²SCAN relaxation of the stack in our DFT code, 10 runs (222 atoms): 486 to 791 s each on 16 vCPUs (AMD EPYC, Intel Xeon)."]}